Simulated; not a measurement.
{"material": "Cmcm TiSi₂(010) on Fm-3m VH₂(111)", "family": "joints between two conductors", "design": {"substrate": "VH2", "film": "TiSi2 Cmcm", "fit": 1}, "method": "One abrupt interface between two stoichiometric slabs in vacuum, at 0 K, with the film strained to the substrate. Indices are on the axes of each space group's standard setting. Each crystal was relaxed beforehand in r²SCAN+rVV10 in VASP. The learned potential PET-MAD ranked its faces and endings, and with D3 chose the arrangement, and but for magnetic metals and some other magnets set the film's thinning and inner displacements and each slab's far face, which DFT holds as they are. r²SCAN+rVV10 in our DFT code (PAW, 480 eV, dipole correction) relaxed up to 6 Å on each side of the interface, and the same atoms of each slab alone, for up to three pairs of endings. The values are those of the pair with the highest work of separation less the cost of its two cuts, which is the potential's less what the bare slabs gain in DFT.", "check_against_measurements": {"summary": "The works were compared with published values for 30 pairs. The 6 pairs of solid elements, whose values rest on estimated surface energies, were 0.27 J/m² off (root mean square), but the 24 of a metal on a carbide, nitride or boride, mostly measured as liquid drops and then raised by 28% (the median by which the solid metals' calculated surface energies exceed their liquids' measured surface tensions), were 1.3 J/m² too high on average, and their differences hardly beat predicting none (1.15 against 1.26 J/m²). The work functions of 41 faces, nearly all of elements, were 0.31 eV off, and 0.11 eV too low on average. Works between other compounds, and the distance, are unchecked. About a fifth of the library was added after this comparison: most of its magnets, ordered alloys and semimetals, every crystal of over 24 atoms, and those with Pr, Nd or a noble gas.", "properties": {"work of separation": {"bar": "missed, with an error in a change of 1.18 J/m², against a bar of 0.45 and 1.44 for predicting no change", "least_change_taken_as_resolved": "1.45 J/m²"}, "contact potential": {"bar": "missed, with an error in a change of 0.41 eV, against a bar of 0.30 and 0.82 for predicting no change", "least_change_taken_as_resolved": "0.45 eV"}}}, "warnings": ["VH₂ is taken to have no magnetic order, and so has no spin here, whether or not r²SCAN would give it a moment.", "Nothing tests how far the two crystals would react in time, or whether this interface could be grown. Other faces, endings or oxygen contents can give very different values."], "substrate": {"formula": "VH2", "space_group": "Fm-3m", "lattice_lengths_A": [4.182, 4.182, 4.182], "face": "(111)", "cells_in_the_ending": 1, "outer_planes_before_relaxing": "H, V at 0.6 Å, H at 1.2 Å, H at 2.4 Å", "on_the_relaxed_bare_face": "each element's outermost atom lies at a depth of 0.0 Å for H and 0.8 Å for V", "bare_work_function_eV": 4.54}, "film": {"formula": "TiSi2", "space_group": "Cmcm", "lattice_lengths_A": [3.522, 13.501, 3.563], "face": "(010)", "cells_in_the_ending": 1, "outer_planes_before_relaxing": "Ti, Si at 0.6 Å, Si at 2.2 Å, Ti at 2.8 Å", "on_the_relaxed_bare_face": "each element's outermost atom lies at a depth of 0.0 Å for Si and 0.4 Å for Ti", "note": "The lattice lengths are the unstrained crystal's, and the bare levels the strained film's.", "bare_work_function_eV": 3.91}, "fit": "3 cells of TiSi₂(010) on 5 of VH₂(111), with [10-1] along [1-21], in 37.9 Å² and 96 atoms; the film is strained by +2.3% and −1.7% in the plane and −0.1% along its normal", "values": {"work_of_separation_J_per_m2": 2.68, "shortest_distance_across_A": 1.76, "contact_potential_eV": -0.64}, "standard_errors": {}, "definitions": {"work_of_separation_J_per_m2": "The energy to part the interface into two relaxed slabs, with the film still strained.", "shortest_distance_across_A": "The shortest distance between an atom of the substrate and one of the film.", "contact_potential_eV": "The film's work function less the substrate's, on the bare faces that join."}, "search": ["the learned potential PET-MAD, with D3's dispersion, relaxed 30 placings of 3 pairs of endings, and has a work of separation of 3.13 J/m² for this one", "VH₂ ends, before relaxing and in one cell of its face, in H, V at 0.6 Å, H at 1.2 Å, H at 2.4 Å", "TiSi₂ ends, before relaxing and in one cell of its face, in Ti, Si at 0.6 Å, Si at 2.2 Å, Ti at 2.8 Å"], "other_endings": ["in the same DFT with TiSi₂ ending in Si, Ti at 0.6 Å, Si₂ at 2.6 Å, which ranks 0.09 J/m² behind: contact potential −0.30 eV and work of separation 2.51 J/m², with a bare work function of 4.25 eV for TiSi₂ and Si–H nearest across (its joined cell's furthest atom, of H, moved 0.29 Å)", "in the same DFT with TiSi₂ ending in Si₂, Ti at 2.0 Å, Si at 2.6 Å, which ranks 0.48 J/m² behind: contact potential +0.73 eV and work of separation 2.23 J/m², with a bare work function of 5.27 eV for TiSi₂ and Si–H nearest across (its joined cell's furthest atom, of V, moved 0.45 Å)"], "bonding": "shortest distance across 1.76 Å (Si–H, the film's atom first); contacts within 1.17 times their covalent radii and 0.7 Å of both atoms' shortest: Ti–H 10.6 per nm² at 1.85–2.03 Å, Ti–V 2.6 per nm² at 2.62 Å, Si–V 5.3 per nm² at 2.78–2.83 Å", "structure": {"cell_A": [[0.0, 5.122, 0.0], [-7.392, -2.561, 0.0], [0.0, 0.0, 35.84]], "symbols": "H V H H V H H V H H V H H V H H V H H V H H V H H V H H V H H V H H V H H V H H V H H V H H V H H V H H V H H V H H V H Si Si Ti Si Si Ti Si Si Ti Si Si Ti Si Si Ti Si Si Ti Si Si Ti Si Si Ti Si Si Ti Si Si Ti Si Si Ti Si Si Ti", "substrate_atoms": 60, "positions_from_the_learned_potential_A": [[-5.91, 1.7, 7.13], [-5.91, -0.01, 7.9], [-4.44, 0.84, 8.42], [-5.92, -0.0, 9.64], [-4.44, 0.85, 10.24], [-5.92, 1.7, 10.83], [-4.42, 0.83, 12.06], [-5.88, 1.71, 12.63], [-5.9, 0.0, 13.2], [-5.86, 1.69, 14.41], [-5.94, -0.03, 15.02], [-4.48, 0.85, 15.66], [-2.96, 1.7, 7.13], [-2.96, -0.01, 7.9], [-1.48, 0.84, 8.42], [-2.96, -0.0, 9.64], [-1.48, 0.85, 10.24], [-2.96, 1.7, 10.83], [-1.5, 0.86, 12.04], [-2.97, 1.7, 12.68], [-2.96, -0.0, 13.31], [-3.0, 1.72, 14.51], [-2.91, 0.05, 15.17], [-1.31, 0.86, 15.71], [-4.44, -0.86, 7.13], [-4.43, 2.55, 7.9], [-2.96, 3.41, 8.42], [-4.44, 2.56, 9.64], [-2.96, 3.41, 10.24], [-4.44, -0.86, 10.83], [-2.97, 3.4, 12.05], [-4.42, -0.86, 12.68], [-4.43, 2.56, 13.31], [-4.4, -0.84, 14.51], [-4.48, 2.61, 15.18], [-2.91, 3.41, 15.66], [-7.39, -0.86, 7.13], [-7.39, 2.55, 7.9], [-5.92, -1.72, 8.42], [-0.0, 5.12, 9.64], [-5.92, -1.71, 10.24], [-0.0, 1.7, 10.83], [-5.9, -1.7, 12.04], [-7.39, -0.84, 12.61], [-0.0, 0.0, 13.11], [-0.0, 1.67, 14.36], [-0.0, 5.08, 14.9], [-6.09, -1.7, 15.7], [-1.48, 4.26, 7.13], [-1.48, 2.55, 7.9], [-0.0, 3.41, 8.42], [-1.48, 2.56, 9.64], [-0.0, 3.41, 10.24], [-1.48, 4.27, 10.83], [-0.0, 3.43, 12.04], [-1.51, 4.27, 12.63], [-1.49, 2.56, 13.2], [-1.53, 4.25, 14.41], [-1.46, 2.52, 15.01], [-0.0, 3.39, 15.28], [-6.18, -0.62, 28.71], [-6.18, 1.94, 28.7], [-0.02, 3.22, 26.69], [-4.95, 0.66, 26.2], [-1.25, 4.51, 24.58], [-6.18, 1.94, 23.97], [-0.02, 3.23, 22.0], [-4.95, 0.66, 21.98], [-6.16, -0.67, 20.04], [-6.28, 1.86, 19.25], [-7.39, 0.91, 17.04], [-7.38, -1.64, 17.28], [-3.72, 1.94, 28.71], [-3.72, -0.62, 28.7], [-4.95, 3.22, 26.69], [-2.49, 3.22, 26.2], [-6.18, -0.62, 24.58], [-3.72, -0.62, 23.97], [-4.95, 3.21, 22.01], [-2.48, 3.23, 21.99], [-3.72, 1.93, 20.02], [-3.7, -0.64, 19.46], [-4.92, 3.21, 17.85], [-4.9, 0.65, 17.45], [-1.26, 4.5, 28.71], [-1.25, 1.94, 28.7], [-2.49, 0.66, 26.69], [-0.02, 0.66, 26.2], [-3.72, 1.94, 24.58], [-1.25, 1.94, 23.97], [-2.49, 0.68, 22.02], [-0.02, 0.67, 21.99], [-1.26, 4.58, 20.05], [-1.17, 2.06, 19.33], [-2.44, 0.65, 17.87], [-2.47, 3.22, 17.45]], "relaxed_positions_A": [[-5.91, 1.7, 7.13], [-5.91, -0.01, 7.9], [-4.44, 0.84, 8.42], [-5.92, -0.0, 9.64], [-4.44, 0.85, 10.24], [-5.92, 1.7, 10.83], [-4.42, 0.83, 12.06], [-5.87, 1.71, 12.64], [-5.9, -0.0, 13.22], [-5.84, 1.67, 14.46], [-5.93, -0.09, 15.0], [-4.5, 0.85, 15.73], [-2.96, 1.7, 7.13], [-2.96, -0.01, 7.9], [-1.48, 0.84, 8.42], [-2.96, -0.0, 9.64], [-1.48, 0.85, 10.24], [-2.96, 1.7, 10.83], [-1.51, 0.86, 12.04], [-2.98, 1.7, 12.7], [-2.96, 0.01, 13.37], [-3.05, 1.74, 14.53], [-2.88, 0.09, 15.26], [-1.25, 0.82, 15.79], [-4.44, -0.86, 7.13], [-4.43, 2.55, 7.9], [-2.96, 3.41, 8.42], [-4.44, 2.56, 9.64], [-2.96, 3.41, 10.24], [-4.44, -0.86, 10.83], [-2.98, 3.39, 12.06], [-4.42, -0.86, 12.69], [-4.44, 2.57, 13.38], [-4.35, -0.83, 14.53], [-4.51, 2.65, 15.27], [-2.88, 3.41, 15.73], [-7.39, -0.86, 7.13], [-7.39, 2.55, 7.9], [-5.92, -1.72, 8.42], [-0.0, 5.12, 9.64], [-5.92, -1.71, 10.24], [-0.0, 1.7, 10.83], [-5.88, -1.71, 12.05], [-7.39, -0.86, 12.62], [-0.0, -0.02, 13.14], [-0.0, 1.61, 14.38], [0.0, 5.0, 14.91], [-6.14, -1.75, 15.79], [-1.48, 4.26, 7.13], [-1.48, 2.55, 7.9], [-0.0, 3.41, 8.42], [-1.48, 2.56, 9.64], [-0.0, 3.41, 10.24], [-1.48, 4.27, 10.83], [-0.0, 3.42, 12.04], [-1.52, 4.27, 12.64], [-1.49, 2.56, 13.2], [-1.55, 4.23, 14.45], [-1.47, 2.46, 14.97], [-0.01, 3.31, 15.35], [-6.17, -0.78, 28.9], [-6.17, 1.78, 28.88], [-0.01, 3.06, 26.87], [-4.94, 0.5, 26.38], [-1.24, 4.35, 24.76], [-6.17, 1.79, 24.15], [-0.01, 3.07, 22.16], [-4.94, 0.5, 22.15], [-6.16, -0.83, 20.19], [-6.28, 1.68, 19.36], [-7.38, 0.73, 17.11], [-7.39, -1.81, 17.38], [-3.71, 1.78, 28.9], [-3.7, -0.78, 28.88], [-4.94, 3.06, 26.87], [-2.48, 3.06, 26.38], [-6.17, -0.77, 24.76], [-3.71, -0.77, 24.15], [-4.94, 3.05, 22.16], [-2.47, 3.06, 22.15], [-3.72, 1.76, 20.15], [-3.69, -0.81, 19.58], [-4.92, 3.04, 18.0], [-4.88, 0.46, 17.51], [-1.24, 4.34, 28.9], [-1.24, 1.78, 28.88], [-2.47, 0.5, 26.87], [-0.01, 0.5, 26.38], [-3.71, 1.79, 24.76], [-1.24, 1.79, 24.15], [-2.47, 0.51, 22.17], [-0.01, 0.51, 22.16], [-1.25, 4.42, 20.21], [-1.16, 1.91, 19.44], [-2.44, 0.49, 18.03], [-2.48, 3.06, 17.51]], "largest_force_eV_per_A": 0.078}, "run_times": ["structure search with the learned potential PET-MAD and D3 (96 atoms): 233 s on 16 vCPUs (AMD EPYC).", "r²SCAN+rVV10 relaxation of a slab in our DFT code, 7 runs (36 to 96 atoms): 33 to 152 s each on 16 vCPUs (AMD EPYC, Intel Xeon).", "r²SCAN+rVV10 single point of a slab in our DFT code, 7 runs (36 to 96 atoms): 23 to 180 s each on 16 vCPUs (AMD EPYC, Intel Xeon)."]}